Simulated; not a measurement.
{"formula": "Ni2ScGeO6", "space_group": "P1", "property": "electric field gradients and quadrupole couplings", "method": {"name": "r²SCAN+U (U = 2.4 eV on Ni)", "program": "our DFT code", "known_error": "In our tests on 74 crystals, none a known magnet or with a U, 83 quadrupole couplings lay typically 10% from the measured ones, but small ones can be far off, and in four salts with nearly degenerate d orbitals Fe's Mössbauer splittings were mostly 1.6 to 3 times too large."}, "notes": ["The gradients are for atoms at rest. Vzz is the tensor's principal value of largest size. A coupling is the size of eQVzz/h, for the isotope's tabulated quadrupole moment Q (Stone, IAEA, INDC(NDS)-0833, 2021). A site's number counts its element's sites in the structure's order.", "The gradients are those of the magnetic state, whose order, uneven filling of the orbitals or slight distortion can give a site a gradient or an asymmetry that the structure's symmetry forbids. Where it makes a site's atoms differ, the largest is given. An NQR line leaves out the hyperfine field of that order, which would split it.", "The remaining notes are on the crystal's structure and ground state.", "In our tests on oxides of divalent Mn or Ni, the gap in r²SCAN with a U was mostly too narrow, by up to 1.8 eV.", "r²SCAN+U can choose the wrong magnetic order, or give one to a crystal that really has none."], "caution": "Some of these results are doubtful; see the notes after them.", "values": {"sites": {"Ni1": {"Vzz_1e21_V_per_m2": -6.7, "asymmetry": 0.11, "isotope": "61Ni", "quadrupole_coupling_size_MHz": 26.2, "highest_NQR_line_MHz": 13.1}, "Ni2": {"Vzz_1e21_V_per_m2": -2.95, "asymmetry": 0.22, "isotope": "61Ni", "quadrupole_coupling_size_MHz": 11.5, "highest_NQR_line_MHz": 5.82}, "Sc": {"Vzz_1e21_V_per_m2": 1.36, "asymmetry": 0.26, "Vzz_axis": "at 82° to its shortest bond (to O)", "isotope": "45Sc", "quadrupole_coupling_size_MHz": 7.23, "highest_NQR_line_MHz": 1.54}, "Ge": {"Vzz_1e21_V_per_m2": 4.37, "asymmetry": 0.41, "isotope": "73Ge", "quadrupole_coupling_size_MHz": 20.7, "highest_NQR_line_MHz": 3.41}, "O1": {"Vzz_1e21_V_per_m2": -9.53, "asymmetry": 0.21, "isotope": "17O", "quadrupole_coupling_size_MHz": 5.9, "highest_NQR_line_MHz": 1.75}, "O2": {"Vzz_1e21_V_per_m2": -7.23, "asymmetry": 0.88, "isotope": "17O", "quadrupole_coupling_size_MHz": 4.48, "highest_NQR_line_MHz": 1.21}, "O3": {"Vzz_1e21_V_per_m2": -6.94, "asymmetry": 1.0, "isotope": "17O", "quadrupole_coupling_size_MHz": 4.3, "highest_NQR_line_MHz": 1.14}, "O4": {"Vzz_1e21_V_per_m2": -5.83, "asymmetry": 0.17, "isotope": "17O", "quadrupole_coupling_size_MHz": 3.61, "highest_NQR_line_MHz": 1.08}, "O5": {"Vzz_1e21_V_per_m2": -8.76, "asymmetry": 0.27, "isotope": "17O", "quadrupole_coupling_size_MHz": 5.42, "highest_NQR_line_MHz": 1.6}, "O6": {"Vzz_1e21_V_per_m2": -7.37, "asymmetry": 0.83, "isotope": "17O", "quadrupole_coupling_size_MHz": 4.56, "highest_NQR_line_MHz": 1.24}}}, "structure": {"cell": {"a": 4.94, "b": 4.993, "c": 5.387, "alpha": 62.63, "beta": 89.63, "gamma": 61.44}, "sites": [["Ni", "1a", 0, 0, 0], ["Ni", "1a", 0.492, 0.0223, 0.4677], ["Sc", "1a", 0.2066, 0.593, 0.602], ["Ge", "1a", 0.6921, 0.6135, 0.0699], ["O", "1a", 0.0673, 0.1473, 0.2574], ["O", "1a", 0.2956, 0.0891, 0.8007], ["O", "1a", 0.4265, 0.5084, 0.278], ["O", "1a", 0.6099, 0.5132, 0.7896], ["O", "1a", 0.7929, 0.8022, 0.2616], ["O", "1a", 0.8926, 0.8209, 0.7993]], "relaxed_in": "r²SCAN+U (U = 2.4 eV on Ni)", "starting_structure": "a calculated one from the Alexandria database"}, "ground_state": {"method": "r²SCAN+U", "program": "our DFT code", "energy_above_hull_meV_per_atom": 70, "magnetic_order": "antiferromagnetic"}, "notes_on_the_results": {"notes": ["The gradient at Ni1 and Ni2 is less sure than the known error says. In our repeats of gradients over 0.3 × 10²¹ V/m² that passed our other checks, our DFT code's and VASP's sizes differed by over a quarter at 17 of 48 sites of Ni and 12 of 44 of Ir, against 4% of all others.", "Where the asymmetry is near 1, Vzz's sign and axis say little.", "The remaining notes are on the crystal's structure and ground state.", "The electrons with a U may settle in several states, and this is the lowest that a search found in this cell."]}, "run_times": {"this_property": ["Our DFT code, r²SCAN+U single point with electric field gradients (20 atoms, 192 k-points, spin-polarised): 53 s on 16 vCPUs (AMD EPYC)."]}}